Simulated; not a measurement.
{"formula": "Y2Cu2Ag", "space_group": "P4/mbm", "property": "electric field gradients and quadrupole couplings", "method": {"name": "r²SCAN", "program": "dft", "known_error": "In our tests on 74 crystals, 83 quadrupole couplings of various elements lay typically 10% from the measured ones, and within 25% four times in five, though small ones can be far off."}, "notes": ["The gradients are for atoms at rest. Vzz is the tensor's principal value of largest size. A coupling is the size of eQVzz/h, for the isotope's tabulated quadrupole moment Q (Stone, IAEA, INDC(NDS)-0833, 2021)."], "caution": "Some of these results are doubtful; see the notes after them.", "values": {"sites": {"Y": {"Vzz_1e21_V_per_m2": -3.42, "asymmetry": 0.66}, "Cu": {"Vzz_1e21_V_per_m2": 4.26, "asymmetry": 0.02, "Vzz_axis": "along c", "isotope": "63Cu", "quadrupole_coupling_size_MHz": 22.7, "highest_NQR_line_MHz": 11.3}, "Ag": {"Vzz_1e21_V_per_m2": 8.79, "asymmetry": 0.0}}}, "structure": {"cell": {"a": 7.411, "c": 3.703}, "sites": [["Y", "4g", 0.1784, 0.6784, 0], ["Cu", "4h", 0.3821, 0.8821, 0.5], ["Ag", "2b", 0, 0, 0.5]], "relaxed_in": "r²SCAN", "starting_structure": "a calculated one from the Alexandria database"}, "ground_state": {"method": "r²SCAN", "program": "dft", "energy_above_hull_meV_per_atom": 31, "magnetic_order": "none"}, "notes_on_the_results": {"notes": ["By Löwdin's projections, Cu's d orbitals hold 9.70 electrons, and dxy + dx²−y² − (dxz + dyz)/2 − dz² is +0.02, with z along the axis of Vzz. These counts move charge from anions to cations, so they compare only between sites with like neighbours, and to about 0.03 electron. A positive imbalance makes Vzz more positive, but uneven p orbitals, which aren't counted, often outweigh it.", "At Y and Ag, a coarser mesh of k-points may change the gradient by up to a quarter, or by 0.04 × 10²¹ V/m² where it is small.", "The remaining notes are on the crystal's structure and ground state.", "Another structure of this formula, one from Alexandria in space group Cmmm, lies 24 meV per atom below the crystal."]}, "run_times": {"this_property": ["r²SCAN single point with electric field gradients (10 atoms, 1,944 k-points): 14 s on 16 vCPUs (AMD EPYC).", "r²SCAN single point with electric field gradients (10 atoms, 900 k-points): 49 s on 4 vCPUs (Intel Xeon).", "r²SCAN single point (10 atoms, 448 k-points): 18 s on 4 vCPUs (AMD EPYC).", "Together these used 8.2 vCPU-minutes."]}}